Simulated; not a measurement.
{"formula": "MnGa2TeO8", "space_group": "Cmmm", "property": "Bader charges", "method": {"name": "r²SCAN+U (U = 1.7 eV on Mn), with Bader's analysis of the density", "program": "our DFT code", "known_error": "In our tests on over 100 crystals, our DFT code's and VASP's mean charges of an element differed by 0.01 e in the median, and by about 0.3 e at most, in perchlorates, where our DFT code's match a calculation with all the electrons."}, "notes": ["Sites are numbered by element in the order of the structure's list, and are given only where an element's atoms differ by 0.05 e or more.", "A Bader charge is not an oxidation state: in a salt it's usually smaller, and in an alloy it also counts how the atoms share the space.", "Our own script averages the atoms' charges, and gives any maximum of the density on a bond between two like atoms of a non-metal or metalloid to those atoms.", "The values leave out spin–orbit coupling.", "The remaining notes are on the crystal's structure and ground state.", "In our tests on oxides, the gap in r²SCAN with a U missed measured ones by 0.5 eV on average, and was about as often too wide as too narrow.", "r²SCAN+U can choose the wrong magnetic order, or give one to a crystal that really has none."], "structure": {"cell": {"a": 6.274, "b": 6.585, "c": 5.929}, "sites": [["Mn", "2a", 0, 0, 0], ["Ga", "4l", 0, 0.5, 0.2403], ["Te", "2d", 0, 0, 0.5], ["O", "4g", 0.2985, 0, 0], ["O", "4h", 0.3054, 0, 0.5], ["O", "8n", 0, 0.1883, 0.2505]], "relaxed_in": "r²SCAN+U (U = 1.7 eV on Mn)", "starting_structure": "a calculated one from the Alexandria database"}, "values": {"mean_charges_e": {"Mn": 2.06, "Ga": 2.06, "Te": 3.47, "O": -1.21}, "charges_of_unlike_sites_e": {"O1": -1.2, "O2": -1.27, "O3": -1.18}, "mean_basin_volumes_Å3": {"Mn": 6.8, "Ga": 6.9, "Te": 8.4, "O": 11.7}}, "ground_state": {"method": "r²SCAN+U", "program": "our DFT code", "energy_above_hull_meV_per_atom": 32, "magnetic_order": "antiferromagnetic"}, "run_times": {"this_property": ["Our DFT code, r²SCAN+U single point with Bader charges (24 atoms, 144 k-points, spin-polarised): 30 s on 16 vCPUs (AMD EPYC)."]}}